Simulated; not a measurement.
{"material": "P4₁2₁2 TeO₂(101) on P6₃/mmc Ti(10-10), which rearranged", "what": "A dielectric film's permittivity, and the inverse capacitance of its ideal interface, calculated in r²SCAN+rVV10", "check_against_measurements": "The interface capacitance from this method failed its check against measurements, so it is only an ideal, abrupt interface's and shouldn't be taken for a real device's. On six measured capacitors it did worse than guessing, being about 60 m²/F too low for two of amorphous Al₂O₃, for which sapphire stood in, and from 7 too low to 9 too high for the others. The permittivities were far better than guessing, but also missed the bars that were set beforehand: the static one through a few crystals with soft modes, and the electronic one narrowly.", "cell": {"method": "Both lattices are from r²SCAN+rVV10 in VASP, and the electrode is strained to fit the film. This is the pair's smallest fit, whose faces needn't be those that would grow. The learned potential PET-MAD, with D3's dispersion, relaxed 32 placings and chose the endings and how the two lie. r²SCAN+rVV10 in our DFT code then relaxed the stack to 0.01 eV/Å, within any symmetry that it nearly had, and with the electrode's last 3 Å held where that potential left it. The DFT runs have no spin. It wasn't searched for unstable modes, and nothing tests whether the two would react.", "film": {"bulk_lattice_lengths_A": [4.776, 4.776, 7.6], "atoms": 72, "thickness_between_outer_atoms_A": 25.1, "plane_at_the_interface_before_relaxing": "2 O and 1 Te"}, "electrode": {"bulk_lattice_lengths_A": [2.93, 2.93, 4.638], "atoms": 24, "thickness_between_outer_atoms_A": 8.8, "plane_at_the_interface_before_relaxing": "3 Ti", "strain_in_the_plane": "+3.0% and +2.1%"}, "shortest_distance_across": "1.78 Å, from the electrode's Ti to the film's O"}, "warnings": ["Some of these results are doubtful; see the notes after them."], "definitions": "The permittivity is along the film's normal. For a film of thickness t, 1/C per area is t/(ε ε₀) plus this one interface's inverse capacitance, and a capacitor's other interface adds its own. t counts from where the film would begin if all its atoms had the density of its middle, and each Å by which that plane is moved into the film adds 11.29/ε m²/F. A negative value only means that the film acts thinner than t. The added oxide thickness is the same quantity in Å of SiO₂. The electrode's imperfect screening is included. A small part of that, the Fermi level's rise within its bands, was worked out from its levels outside the program. Here t counts from 0.30 Å above the electrode's highest atom. Our DFT code's own output counts t from the input's dielectric_boundary, midway between the two sides, and lacks that small part, so it prints another value.", "with_relaxed_ions": {"method": "r²SCAN+rVV10, on 6×3 k-points with 0.15 eV of Gaussian smearing. A charged sheet over the film draws in 3×10¹² electrons per cm², and the values come from a straight line through the potential's change in the film. The ions relax in its field, at 0 K, with the film free along its normal and in shear but clamped in its plane. Constant forces cancel those that the first relaxation left.", "program": "Our DFT code (PAW, 500 eV)", "known_error": "The permittivity was a median of 4% from measurements at room temperature, on 39 crystals, but four of the five measured above 30 came out 18 to 110% too high. The inverse capacitance failed its check, and in trials on about 40 stacks a thicker film, a tighter relaxation or an electrode's finer k-mesh moved it by up to 0.8 m²/F, but for one that then fell into another structure.", "warnings": ["Some of these results are doubtful; see the notes after them."], "why_null": "The film is too thin or uneven for one permittivity, which varies by 7% in its middle.", "errors_from_the_lines_bend_and_any_leak_alone": {"permittivity": 2.0, "inverse_capacitance_m2_per_F": 0.4}, "static_permittivity": null, "inverse_interface_capacitance_m2_per_F": -2.1, "added_oxide_thickness_A": -0.7, "notes_on_the_results": {"warnings": ["The gate stack's results may be inaccurate because the permittivity varies by 7.3% near the middle of the film. Use a thicker film of one material."]}}, "with_frozen_ions": {"method": "r²SCAN+rVV10, on 6×3 k-points with 0.15 eV of Gaussian smearing. A charged sheet over the film draws in 3×10¹² electrons per cm², and the values come from a straight line through the potential's change in the film. The ions are frozen.", "program": "Our DFT code (PAW, 500 eV)", "known_error": "The permittivity was 5% too high on average, against 36 measured crystals. This inverse capacitance wasn't compared with measurements. A k-mesh twice as fine moved it by up to 0.3 m²/F on ten electrodes. VASP repeated it within 0.5 on five of the six stacks that had a value in both codes.", "warnings": ["Some of these results are doubtful; see the notes after them."], "errors_from_the_lines_bend_and_any_leak_alone": {"permittivity": 0.06, "inverse_capacitance_m2_per_F": 0.3}, "electronic_permittivity": 5.25, "inverse_interface_capacitance_m2_per_F": -3.2, "added_oxide_thickness_A": -1.1, "notes_on_the_results": {"warnings": ["The gate stack's results may be inaccurate because the permittivity varies by 1.1% near the middle of the film. Use a thicker film of one material."]}}, "bulk_crystal": {"method": "The dielectric response of the film's bulk crystal in r²SCAN+rVV10, along the film's normal, at 0 K and in a fixed cell", "program": "our DFT code", "known_error": "Against measurements, the electronic value was 5% too high on average (41 crystals). The static one was a median of 5% off (43), but up to 60% too high where a mode is soft, and over three times too high in rutile.", "pressure_at_this_lattice_GPa": 0.4, "static_permittivity": 21.9, "electronic_permittivity": 5.22}, "structure": {"about": "As relaxed above. The first 72 atoms are the film's.", "cell_in_the_plane_A": [[4.776, 0.0], [0.0, 8.976]], "symbols": "Te O O O Te O O Te O O O Te Te O O O Te O O Te O O O Te Te O O O Te O O Te O O O Te Te O O O Te O O Te O O O Te Te O O O Te O O Te O O O Te Te O O O Te O O Te O O O Te Ti Ti Ti Ti Ti Ti Ti Ti Ti Ti Ti Ti Ti Ti Ti Ti Ti Ti Ti Ti Ti Ti Ti Ti", "positions_A": "4.82 4.84 38.75; 0.80 2.80 38.63; 3.98 6.59 38.86; 4.15 0.33 38.37; 2.79 8.05 38.06; 3.45 4.11 37.69; 1.13 5.51 37.28; 0.27 1.76 37.16; 1.68 0.52 36.92; 1.70 2.96 35.99; 3.20 7.40 36.33; 2.36 4.69 36.01; 4.76 7.71 34.86; 0.77 5.13 34.67; 4.22 0.53 34.68; 3.73 3.16 34.17; 2.61 1.65 33.89; 3.56 6.82 33.72; 1.18 8.15 33.19; 0.21 4.41 33.00; 1.34 2.93 32.76; 1.84 5.47 32.15; 3.17 1.06 32.17; 2.36 7.28 32.01; 4.76 1.30 30.81; 0.79 7.55 30.65; 4.24 3.11 30.62; 3.73 5.68 30.08; 2.62 4.18 29.78; 3.62 0.40 29.61; 1.23 1.75 29.14; 0.23 6.94 28.94; 1.34 5.44 28.65; 1.85 8.01 28.13; 3.19 3.58 28.08; 2.38 0.84 27.94; 4.77 3.84 26.71; 0.76 1.08 26.60; 4.24 5.64 26.53; 3.70 8.21 25.99; 2.60 6.71 25.72; 3.59 2.94 25.54; 1.19 4.26 24.99; 0.22 0.49 24.88; 1.31 7.95 24.59; 1.86 1.55 24.10; 3.14 6.07 24.02; 2.38 3.34 23.85; 4.73 6.35 22.67; 0.83 3.54 22.42; 4.15 8.16 22.55; 3.70 1.74 21.80; 2.63 0.20 21.61; 3.55 5.48 21.48; 1.15 6.87 21.02; 0.18 3.08 20.71; 1.27 1.54 20.25; 1.68 4.26 19.86; 3.12 8.50 19.96; 2.36 6.05 19.81; 0.64 0.39 18.40; 0.84 6.56 18.31; 4.55 2.14 18.34; 3.81 4.57 17.73; 3.00 2.74 17.26; 4.81 0.30 16.41; 2.30 0.77 17.62; 0.66 5.23 16.90; 1.42 2.29 14.54; 3.17 4.22 14.70; 3.96 1.01 13.73; 2.43 7.39 15.58; 1.82 8.70 6.00; 4.21 7.19 6.73; 1.83 1.23 8.33; 4.24 8.73 9.17; 1.83 8.70 10.85; 4.22 7.20 11.64; 1.98 0.85 13.34; 4.68 8.52 14.80; 1.82 2.71 6.00; 4.21 1.21 6.73; 1.83 4.22 8.33; 4.22 2.74 9.19; 1.84 2.63 10.88; 4.24 1.33 11.74; 1.75 3.93 13.42; 4.35 2.69 14.62; 1.82 5.71 6.00; 4.21 4.20 6.73; 1.83 7.21 8.33; 4.21 5.73 9.12; 1.80 5.70 10.72; 4.29 4.28 11.64; 1.78 6.83 13.07; 4.35 5.60 14.28"}, "notes_on_the_results": {"warnings": ["The electrode's bonds have changed by 0.16 Å rms since it was joined, so it may no longer have the named structure.", "At the interface, 6 O and 3 Te of the film's atoms lost at least half of their bonds within it.", "The two sides' outermost atoms pass each other by 1.1 Å, so the interface isn't quite abrupt."]}, "run_times": ["structure search with the learned potential PET-MAD and D3 (96 atoms): 265 s on 16 vCPUs (AMD EPYC).", "r²SCAN+rVV10 relaxation of the stack in our DFT code (96 atoms): 898 s on 16 vCPUs (AMD EPYC).", "r²SCAN+rVV10 gating of the stack with frozen ions in our DFT code (96 atoms): 685 s on 16 vCPUs (AMD EPYC).", "r²SCAN+rVV10 gating of the stack with relaxed ions in our DFT code (96 atoms): 2,506 s on 32 vCPUs (AMD EPYC).", "r²SCAN+rVV10 dielectric response of the bulk crystal in our DFT code (12 atoms): 99 s on 16 vCPUs (AMD EPYC)."]}